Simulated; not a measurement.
{"material": "amorphous Al₆₀La₂₅Hf₁₅ oxide", "family": "amorphous high-κ oxides", "design": {"base": "Al", "second": "La", "second_percent": 25, "third": "Hf", "third_percent": 15, "fourth": null, "fourth_percent": 0, "nitrogen": 0}, "nominal_atomic_percent": {"Al": 23.3, "Hf": 5.83, "La": 9.71, "O": 61.17}, "method": "One cell of this glass, which learned potentials quenched from the melt and DFT then relaxed. One cell's values scatter about the glass's. Springs kept the hot anions from pairing. So fast a quench leaves more disorder than a real glass has, and the composition may really crystallise or unmix. VASP then calculated the cells in r²SCAN+rVV10 at one k-point, without spin. A cell counts as relaxed if no force is over 0.15 eV/Å. A learned potential proposes how the ions follow a strain or a field, and directions in which it slides are pinned. That can leave one cell's modulus a fifth too high. The moduli are Voigt's averages, an upper bound. Neighbours are counted within 1.32 times the cation's usual distance to its three nearest anions, and their means are over the cations. The mean bond length averages each kind of bond's median. The formation energy is from the elements' crystals and molecules, whose runs had their own cutoff and k-meshes, with no correction. The electrons' responses are plain r²SCAN's. The spectrum is of independent electrons on a finer mesh, with the empty bands raised by HSE06's shift. Tauc's line is fitted where α is 30,000 to 200,000 per cm, and no gap is given where it ends well below the cells' lowest transitions. The index is at 633 nm, from ε∞ in a finite field, with that spectrum's dispersion.", "check_against_measurements": {"summary": "Against measurements on dense films and bulk glasses of oxides and oxynitrides, this method's mean error, and its root-mean-square error in a change, were: density 1% low and 5% (45 cases); Young's modulus 18% low and 21% (29 cases); index 1% high and 3% (34 cases); dielectric constant κ 3% low and 37% (76 cases); Tauc gap 13% low and 23% (31 cases, and 1 with no value). Over amorphous materials of all sorts, they were 1% high and 2% for 50 bond lengths, and 1% high and 13% for 53 coordination numbers. No formation energy or thermal conductivity was compared.", "properties": {"density": {"bar": "met", "least_change_taken_as_resolved": "12%"}, "Young's modulus": {"bar": "missed, with an error in a change of 21% (23% among films), against a bar of 11% and 64% for predicting no change", "least_change_taken_as_resolved": "26%"}, "refractive index": {"bar": "missed, with an error in a change of 4.1% among films, against a bar of 3.5% and 19% for predicting no change", "least_change_taken_as_resolved": "7%"}, "dielectric constant κ": {"bar": "missed, with an error in a change of 37% (45% among films), against a bar of 15% and 90% for predicting no change", "least_change_taken_as_resolved": "57%"}, "Tauc gap": {"bar": "missed, with an error in a change of 23%, against a bar of 9% and 39% for predicting no change", "least_change_taken_as_resolved": "26%"}, "mean bond length": {"bar": "missed, with an error in a change of 2.7% among films, against a bar of 2% and 22% for predicting no change", "least_change_taken_as_resolved": "4%"}, "mean coordination number": {"bar": "missed, with an error in a change of 13% (15% among films), against a bar of 10% and 69% for predicting no change", "least_change_taken_as_resolved": "17%"}}}, "atoms_in_the_cell": {"Al": 24, "Hf": 6, "La": 10, "O": 63}, "density_g_per_cm3": 5.229, "youngs_modulus_gpa": 103.423, "mean_coordination": 5.475, "mean_bond_length_angstrom": 2.096, "formation_energy_ev_per_atom": -3.467, "static_dielectric_constant": 16.683, "refractive_index": 1.854, "tauc_gap_ev": 5.995, "bulk_modulus_gpa": 99.3, "shear_modulus_gpa": 38.986, "electronic_dielectric_constant": 3.365, "hse06_gap_between_levels_at_gamma_ev": 5.191, "failures": [], "structure_from_the_learned_potential": {"cubic_cell_side_angstrom": 10.947, "positions_angstrom": {"Al": [[6.852, 6.763, 2.416], [6.031, 6.004, 10.161], [3.449, 9.524, 4.14], [6.864, 3.749, 0.714], [4.005, 3.81, 10.043], [8.554, 8.043, 0.122], [1.792, 5.993, 2.342], [9.947, 8.384, 3.56], [3.189, 1.012, 5.45], [2.015, 3.012, 1.086], [3.435, 9.542, 7.093], [4.381, 5.13, 1.487], [1.281, 4.598, 8.093], [9.475, 9.014, 7.927], [1.138, 10.011, 9.077], [8.536, 10.841, 10.24], [3.976, 6.292, 4.053], [3.449, 8.282, 1.285], [6.569, 9.584, 1.919], [6.21, 4.125, 3.667], [8.252, 0.846, 7.627], [0.307, 7.998, 0.535], [8.569, 6.685, 5.918], [6.618, 2.112, 9.341]], "Hf": [[3.136, 6.68, 9.091], [5.203, 7.313, 6.587], [9.253, 5.264, 2.74], [8.364, 3.322, 5.848], [3.301, 1.155, 9.124], [10.741, 2.048, 10.034]], "La": [[4.751, 3.493, 6.711], [9.135, 5.566, 9.135], [8.72, 1.73, 2.291], [0.912, 10.897, 1.769], [5.557, 9.408, 9.757], [1.008, 7.105, 6.025], [6.871, 9.875, 5.009], [4.828, 1.287, 1.938], [1.38, 3.415, 4.38], [10.763, 10.806, 5.46]], "O": [[5.034, 9.295, 1.139], [6.551, 8.322, 3.11], [8.61, 4.133, 1.226], [9.718, 0.649, 0.411], [9.069, 1.503, 6.126], [1.745, 7.267, 1.155], [2.771, 9.447, 2.523], [2.858, 10.083, 8.633], [2.554, 1.797, 2.206], [10.032, 7.063, 10.631], [9.073, 9.245, 9.606], [9.313, 3.661, 4.102], [2.218, 6.033, 4.091], [10.616, 0.914, 3.329], [8.905, 9.62, 4.216], [7.649, 9.629, 0.527], [4.342, 0.122, 4.265], [4.92, 2.637, 9.053], [8.455, 7.031, 1.74], [4.671, 4.785, 3.267], [4.579, 5.663, 5.693], [0.92, 9.396, 10.649], [0.228, 9.49, 7.693], [2.614, 2.744, 10.38], [7.265, 5.533, 3.618], [4.253, 8.021, 4.713], [10.891, 3.78, 8.972], [6.603, 2.983, 2.435], [0.989, 4.65, 6.377], [3.585, 2.732, 4.995], [3.121, 7.739, 7.298], [1.212, 0.842, 9.365], [3.814, 1.12, 7.152], [7.274, 7.261, 10.075], [0.223, 5.264, 2.575], [6.132, 5.737, 1.122], [2.588, 4.589, 1.578], [4.421, 0.413, 10.501], [4.897, 3.506, 0.679], [1.45, 1.462, 5.49], [7.054, 0.309, 9.116], [7.293, 2.434, 7.695], [9.526, 7.376, 7.273], [7.052, 7.543, 5.941], [9.542, 6.79, 4.424], [1.2, 6.297, 8.643], [8.443, 10.114, 7.006], [7.208, 2.09, 0.043], [8.493, 5.096, 6.741], [3.561, 8.085, 10.396], [4.221, 5.538, 10.507], [6.935, 4.497, 9.888], [0.469, 8.688, 4.512], [3.947, 6.813, 2.217], [2.578, 10.022, 5.657], [6.54, 3.269, 5.153], [0.329, 2.623, 0.914], [3.051, 4.475, 8.48], [10.428, 8.773, 1.893], [6.794, 0.143, 2.766], [5.186, 9.35, 7.107], [9.41, 1.024, 8.939], [5.246, 6.618, 8.51]]}}, "structure_relaxed_by_dft": {"cubic_cell_side_angstrom": 10.933, "positions_angstrom": {"Al": [[6.839, 6.762, 2.411], [6.02, 5.996, 10.14], [3.431, 9.502, 4.13], [6.863, 3.752, 0.719], [4.008, 3.806, 10.027], [8.536, 8.046, 0.115], [1.799, 5.989, 2.329], [9.947, 8.368, 3.554], [3.178, 1.003, 5.45], [1.999, 3.011, 1.069], [3.425, 9.515, 7.084], [4.375, 5.123, 1.485], [1.272, 4.573, 8.075], [9.478, 8.994, 7.934], [1.161, 10.006, 9.074], [8.514, 10.838, 10.227], [3.966, 6.28, 4.049], [3.444, 8.272, 1.275], [6.558, 9.585, 1.924], [6.205, 4.13, 3.674], [8.232, 0.832, 7.613], [0.311, 7.975, 0.524], [8.566, 6.675, 5.921], [6.627, 2.143, 9.333]], "Hf": [[3.114, 6.66, 9.086], [5.193, 7.298, 6.584], [9.237, 5.266, 2.74], [8.344, 3.309, 5.859], [3.311, 1.163, 9.119], [10.719, 2.035, 10.017]], "La": [[4.711, 3.482, 6.69], [9.136, 5.544, 9.127], [8.721, 1.736, 2.298], [0.897, 10.879, 1.755], [5.547, 9.394, 9.755], [1.013, 7.073, 6.009], [6.878, 9.851, 5.01], [4.815, 1.304, 1.969], [1.336, 3.362, 4.348], [10.746, 10.789, 5.473]], "O": [[5.025, 9.284, 1.147], [6.534, 8.317, 3.11], [8.601, 4.133, 1.229], [9.709, 0.647, 0.409], [8.991, 1.452, 6.062], [1.757, 7.244, 1.119], [2.753, 9.43, 2.511], [2.881, 10.085, 8.624], [2.531, 1.786, 2.191], [10.013, 7.059, 10.606], [9.056, 9.238, 9.605], [9.292, 3.659, 4.1], [2.205, 6.019, 4.08], [10.646, 0.956, 3.345], [8.912, 9.617, 4.199], [7.63, 9.636, 0.529], [4.329, 0.116, 4.253], [4.928, 2.645, 9.033], [8.44, 7.033, 1.734], [4.667, 4.78, 3.259], [4.563, 5.65, 5.683], [0.937, 9.377, 10.64], [0.242, 9.481, 7.694], [2.615, 2.75, 10.361], [7.253, 5.54, 3.62], [4.226, 8.004, 4.717], [10.863, 3.76, 8.945], [6.601, 2.988, 2.441], [0.984, 4.62, 6.354], [3.568, 2.709, 4.952], [3.107, 7.725, 7.299], [1.228, 0.839, 9.394], [3.814, 1.15, 7.141], [7.233, 7.276, 10.073], [0.216, 5.286, 2.535], [6.126, 5.726, 1.12], [2.587, 4.576, 1.574], [4.436, 0.437, 10.501], [4.902, 3.499, 0.675], [1.438, 1.466, 5.537], [7.044, 0.331, 9.089], [7.327, 2.459, 7.696], [9.529, 7.365, 7.266], [7.044, 7.522, 5.941], [9.536, 6.783, 4.422], [1.181, 6.27, 8.624], [8.435, 10.078, 7.005], [7.228, 2.089, 0.045], [8.493, 5.088, 6.738], [3.574, 8.075, 10.379], [4.212, 5.529, 10.497], [6.935, 4.485, 9.874], [0.48, 8.683, 4.511], [3.929, 6.802, 2.216], [2.577, 10.025, 5.654], [6.526, 3.279, 5.16], [0.314, 2.626, 0.908], [3.045, 4.467, 8.467], [10.43, 8.744, 1.889], [6.794, 0.159, 2.769], [5.177, 9.334, 7.085], [9.42, 1.002, 8.902], [5.228, 6.586, 8.493]]}}, "run_times": ["melt and quench on the learned potential PET-MAD-S 1.6 (with VASP's single points, to correct its pressure), 6 runs (103 atoms): 7,351 to 11,775 s each on 4 vCPUs (AMD EPYC).", "r²SCAN+rVV10 relaxation in VASP, 6 runs (103 atoms): 482 to 3,006 s each on 16 vCPUs (AMD EPYC).", "r²SCAN response to a field in VASP, 4 runs (103 atoms): 1,612 to 2,923 s each on 16 vCPUs (AMD EPYC).", "r²SCAN+rVV10 force constants in VASP, 4 runs (103 atoms): 863 to 1,323 s each on 16 vCPUs (AMD EPYC, Intel Xeon).", "r²SCAN+rVV10 elastic constants in VASP, 6 runs (103 atoms): 972 to 3,321 s each on 16 vCPUs (AMD EPYC, Intel Xeon).", "HSE06 levels in VASP, 4 runs (103 atoms): 171 to 301 s each on 16 vCPUs (AMD EPYC, Intel Xeon).", "r²SCAN optical spectrum in VASP, 4 runs (103 atoms): 821 to 1,273 s each on 16 vCPUs (AMD EPYC, Intel Xeon)."]}